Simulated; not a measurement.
{"formula": "Sr3Ga2HfO8", "space_group": "P-3m1", "property": "orbital make-up of the electronic states", "method": {"name": "r²SCAN, with Löwdin's projections of the states", "program": "our DFT code", "known_error": "In our tests on 61 crystals, our DFT code and VASP agreed within 0.05 eV on a centre and 1 point on a share nine times in ten, but another choice of orbitals often changes a share by 10 to 60% of itself, and typically moves a centre by 0.1 eV, or by 0.3 for an early metal's d and 0.7 for a metal's p."}, "notes": ["Our DFT code projects the states on free atoms' orbitals, made orthogonal by Löwdin's method, and our own script averages over energy, so counts and shares are approximate.", "A shell's centre is the mean energy of the middle 80% of its filled states, over all its element's atoms, and its marks are the means around their 10% and 90% points. Its count includes its share of the bonds, so a formally empty shell has one too.", "What a shell has below the lowest energy that is counted, as in the 2s bands of N, O and F, is left out, so its count can be short.", "Energies are from the valence-band top, and states are counted down to −12 eV, or −17 for Ga 4s. A shell may have gaps between its marks, so its centre is a mean and needn't be a level. Weight in a distant band can pull a mark far out, and the centre too.", "The shares of the highest filled and the lowest empty state are means over any states that are degenerate with them. Those within 0.3 eV can differ, since a flatter band nearby can outweigh that state.", "The empty d shell of Sr is projected on for the shares, and not for the counts.", "The d shell of Sr is wide enough to take in part of the neighbours' states, so its weight in the filled states can be too high.", "These states are calculated without spin–orbit coupling, which would split Hf 5d.", "The remaining notes are on the crystal's structure and ground state.", "The gap in r²SCAN is typically 20 to 30% too narrow, by our tests."], "caution": "Some of these results are doubtful; see the notes after them.", "structure": {"cell": {"a": 5.688, "c": 7.153}, "sites": [["Sr", "1a", 0, 0, 0], ["Sr", "2d", "1/3", "2/3", 0.3548], ["Ga", "2d", "1/3", "2/3", 0.7958], ["Hf", "1b", 0, 0, 0.5], ["O", "2d", "1/3", "2/3", 0.0409], ["O", "6i", 0.1667, 0.8333, 0.6732]], "relaxed_in": "r²SCAN", "starting_structure": "a calculated one from the Alexandria database"}, "values": {"filled_shells": {"Ga 4s": {"electrons_per_atom": 0.5, "centre_eV": -5.46, "lower_mark_eV": -7.4, "upper_mark_eV": -3.3}, "Ga 4p": {"electrons_per_atom": 0.8, "centre_eV": -3.04, "lower_mark_eV": -4.2, "upper_mark_eV": -1.2}, "Hf 5d": {"electrons_per_atom": 1.8, "centre_eV": -3.34, "lower_mark_eV": -4.9, "upper_mark_eV": -2.0}, "O 2p": {"electrons_per_atom": 5.1, "centre_eV": -1.94, "lower_mark_eV": -4.3, "upper_mark_eV": -0.5}}, "shares_within_0.3_eV_of_the_valence_band_top_percent": {"O 2p": 92, "Sr 4d": 4, "Ga 4p": 1, "the rest": 2}, "shares_within_0.3_eV_of_the_conduction_band_bottom_percent": {"O 2p": 8, "Sr 4d": 8, "Ga 4s": 5, "Hf 5d": 4, "Ga 4p": 3, "the rest": 72}, "shares_of_the_highest_filled_state_percent": {"O 2p": 95, "Sr 4d": 3, "the rest": 2}, "shares_of_the_lowest_empty_state_percent": {"Sr 4d": 7, "O 2p": 6, "Ga 4s": 5, "Hf 5d": 4, "Ga 4p": 3, "the rest": 77}}, "ground_state": {"method": "r²SCAN", "program": "our DFT code", "energy_above_hull_meV_per_atom": 79, "magnetic_order": "none"}, "notes_on_the_results": {"notes": ["The rest of the states lies in shells that aren't named, such as most elements' outer s, or in no orbital, as between the atoms. At the conduction-band bottom it is so large that the named shells are a poor description. Most metals' empty p shells aren't projected on, so their neighbours' counts and shares take in part of that weight."]}, "run_times": {"this_property": ["Our DFT code, r²SCAN single point with density of states, 2 runs (14 atoms, 100 k-points, 968-point k-mesh for the density of states): 12 to 14 s each on 16 vCPUs (AMD EPYC).", "Of these, the runs added for the analysis of the shells (methods run: r²SCAN) used 3.2 vCPU-minutes.", "Of these, the runs added for the analysis of the band edges (methods run: r²SCAN) used 3.7 vCPU-minutes.", "A calculation may also rest on runs that weren't added for it."]}}